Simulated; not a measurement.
{"formula": "Sc2IrZn", "space_group": "P4/mmm", "property": "Mössbauer parameters", "of": {"nucleus": "193Ir"}, "method": {"name": "r²SCAN", "program": "dft", "known_error": "These runs use's own PAW data, which differ from the ground state's."}, "notes": ["Spin–orbit coupling is left out, which can move the gradients at and beside Ir. In our tests it moved some heavy elements' by next to nothing, and Bi's in Bi₂Se₃ by over half."], "caution": "The crystal's structure or ground state is in some doubt; see the notes after the results.", "values": {"sites": {"Ir": {"isomer_shift_mm_per_s": 1.57, "quadrupole_splitting_mm_per_s": 0.27, "Vzz_1e21_V_per_m2": 1.75, "asymmetry": 0, "Vzz_axis": "along c"}}}, "structure": {"cell": {"a": 4.639, "c": 3.215}, "sites": [["Sc", "2e", 0, 0.5, 0.5], ["Ir", "1a", 0, 0, 0], ["Zn", "1c", 0.5, 0.5, 0]], "relaxed_in": "r²SCAN", "starting_structure": "a calculated one from the Open Quantum Materials Database"}, "ground_state": {"method": "r²SCAN", "program": "dft", "energy_above_hull_meV_per_atom": 19, "magnetic_order": "none"}, "notes_on_the_results": {"notes": ["The parameters are for atoms at rest. Velocities are for the γ ray of 73 keV. The splitting has the sign of eQVzz, for the ground level's tabulated quadrupole moment Q of +751 mb (Stone, IAEA, INDC(NDS)-0833, 2021).", "By Löwdin's projections in the DFT code, Ir's d orbitals hold 8.15 electrons, and dxy + dx²−y² − (dxz + dyz)/2 − dz² is +0.09, with z along the axis of Vzz. These counts move charge from anions to cations, so they compare only between sites with like neighbours, and to about 0.03 electron. A positive imbalance makes Vzz more positive, but uneven p orbitals, which aren't counted, often outweigh it.", "The isomer shift is against Ir metal, from the density at the nucleus by a straight line that is fitted to the measured shifts of 7 sites. So few sites make the known error itself unsure, and five of them are complex ions, which we calculated in salts of our own choice.", "The remaining notes are on the crystal's structure and ground state.", "Another structure of this formula, one from the Materials Project in space group Fm-3m, lies 13 meV per atom below the crystal."]}, "run_times": {"this_property": ["r²SCAN single point with electric field gradients (4 atoms, 13,872 k-points): 3.3 min on 4 vCPUs (Intel Xeon).", "r²SCAN single point with electric field gradients on a coarser k-mesh as a check (4 atoms, 5,508 k-points): 27 s on 4 vCPUs (Intel Xeon).", "r²SCAN single point (4 atoms, 2,940 k-points): 12 s on 4 vCPUs (AMD EPYC).", "Together these used 16 vCPU-minutes."]}}